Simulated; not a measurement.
{"formula": "BeZnSi2P4", "space_group": "I-4", "property": "self-trapping of a carrier as a small polaron", "of": {"carrier": "hole"}, "method": {"name": "r²SCAN supercell at one k-point, searched from several distortions in PBEsol, with the carrier's self-interaction avoided by taking its energy from an orbital of the distorted, neutral cell and its forces from a run with a twentieth of it", "program": "VASP 6.6.1, with our DFT code for the permittivities", "known_error": "In 34 cases in oxides and halides, of which only three were free holes, it agreed with measurement on whether a carrier traps itself."}, "notes": ["A starting distortion around a single atom was calculated for P, and for no other element.", "Only a few of the crystal's bonds and sites were distorted, so a trap elsewhere isn't ruled out.", "The remaining notes are on the crystal's structure and ground state.", "The gap in r²SCAN is typically 20 to 30% too narrow, by our tests."], "values": {"trapping_energy_eV": 0.0}, "structure": {"cell": {"a": 5.242, "c": 10.356}, "sites": [["Be", "2a", 0, 0, 0], ["Zn", "2c", 0, 0.5, 0.25], ["Si", "2b", 0, 0, 0.5], ["Si", "2d", 0, 0.5, 0.75], ["P", "8g", 0.2372, 0.2519, 0.8803]], "relaxed_in": "r²SCAN", "starting_structure": "a calculated one from the Open Quantum Materials Database"}, "ground_state": {"method": "r²SCAN", "program": "our DFT code", "energy_above_hull_meV_per_atom": 10, "magnetic_order": "none"}, "notes_on_the_results": {"notes": ["The supercell has 48 atoms, and its images lie 9.8 Å apart. In that cell, at one mean-value k-point, away from Γ, VASP relaxed one starting distortion with PBEsol, in which it never bound the hole, and then that one with r²SCAN. In r²SCAN, at that k-point, the undistorted cell's highest filled orbital is 74% on P, 14% on Zn and 7% on Si, counting only what lies within spheres about the atoms.", "No self-trapped hole was found. From the likeliest starting structure it spread too far to count as localised in both functionals, even when the forces that it exerts on the atoms were artificially increased. So the trapping energy is given as 0. A large polaron, wider than the cell, isn't ruled out."]}, "run_times": {"this_property": ["Our DFT code, r²SCAN single point (8 atoms, 75 k-points): 6 s on 4 vCPUs (AMD EPYC).", "Our DFT code, r²SCAN DFPT Γ-point phonons, permittivity and Born charges with their ground state (8 atoms, 5×5×5 k-mesh, further k-points of its own for the field's response): 15 s on 16 vCPUs (AMD EPYC)."]}}